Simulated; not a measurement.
{"property": "XPS core-level shifts at a defect", "host": "Hf₀.₅Zr₀.₅O₂ in hafnia's polar orthorhombic form, with Hf and Zr in alternate (001) planes", "formula": "HfZrO4", "space_group": "Pc", "defect": "a vacancy of O", "symbol": "v_O(0)", "charge": 0, "series": ["Core-level shifts of the host's atoms around native defects in Hf₀.₅Zr₀.₅O₂ in hafnia's polar orthorhombic form, with Hf and Zr in alternate (001) planes"], "method": "Every value is calculated by DFT, and not measured, in the plane-wave PAW program VASP 6.6.1. The cell has 144 sites, on a lattice from r²SCAN in our DFT code, with one mean-value k-point, a cutoff of 410 eV and the PAW files Hf_sv_GW, O and Zr_sv. The start is the lowest state of this charge in an earlier search of many sites, shapes and spins, in r²SCAN and HSE06. Its relaxation is in the meta-GGA r²SCAN, as a closed shell. That state's bonds, charges and core levels are used to choose at most three atoms, within 5.5 Å of the defect. On that structure, r²SCAN, the screened hybrid HSE06 and the GGA PBEsol give each one's binding energy as the difference of two total energies (ΔSCF), without and with a whole core hole. Its electron leaves the cell, the valence electrons relax, and the atoms and the other core electrons are held. The hole has no spin, and there is no spin–orbit coupling. Such an energy holds a constant of the PAW file, so only its shift is given, from a reference in the same supercell. Our own code aligns each cell with the perfect one by its far atoms' core levels, and takes out the potential of a charged defect's images, as Kumagai and Oba's point charges (Phys. Rev. B 89, 195205) in the crystal's calculated static permittivity. Bader charges are from critic2, with the smooth valence density summed in the whole density's basins, so they can differ from all-electron ones. The warm-ups start from neutral atoms' density, which in a charged cell draws a harmless warning from VASP's mixer (BRMIX).", "definitions": "A positive shift is to a higher binding energy. It's that between two peaks of one sample, with one Fermi level, in the limit of few defects. A defect that moves the Fermi level also moves all the peaks together, which isn't counted. A charged defect's own potential is counted, with no screening by free carriers or by a nearby defect of the other sign. The initial-state part is from the Kohn–Sham core level in the ground state, and the screening part is the rest, which is negative where the electrons screen the hole better than at the reference. The final state is the one that an SCF with a closed shell reached, and there are no satellites, widths or intensities. Few atoms lie beside a dilute defect, so a shift doesn't show that its peak could be seen. A small v is a vacancy.", "lab_check": "This method missed its lab check, whose mark was a mean miss of 25%. On 36 shifts of a host's atom with one or two known bonds changed, r²SCAN's mean miss was 0.63 eV, or 56% of the measured shifts' mean size (59% in HSE06 and 52% in PBEsol). Of the 34 that were measured at 0.3 eV or more, it gave 33 the right sign and 1 almost no shift, but it gave the smaller shift of Si–H in silicon the wrong sign. All are lines of O, C, Si, Ge or As, so no metal's line was checked, and none was measured at a lone defect in a bulk crystal. They are of the same bond at a surface, at an interface or in a film, where its strain, screening and charge differ. Our shift was too large in 13 of the 14 where our defect was charged (mostly O–H), and too small in 15 of the 22 where it was neutral. On 6 shifts between two forms of a guest, mostly in heavily doped or implanted samples, r²SCAN's mean miss was 2.55 eV (89%), with every sign right. Most of that miss is from two shifts in SiO₂ between forms of opposite charge, which it made about 2.5 times too large.", "known_error": "In our tests in r²SCAN, a cell about twice as large moved 35 shifts at 16 charged defects by a mean 0.02 eV (1.5% of their mean size) and at most 0.08, and 12 shifts at 6 neutral ones by a mean 0.04 eV (6%) and at most 0.15, at a deep defect in silicon. A cutoff of 600 eV with harder PAW files for the light elements moved 20 shifts by a mean 0.01 eV (0.7%). Like atoms' core levels in the perfect cells differ by up to 0.04 eV, and mostly by under 0.01, so a shift of under 0.1 eV means little. Searching 61 defects again, with three times the random moves, found a lower state at 7 of their 183 stable charges (4%).", "notes": ["Any electrons in the empty site are counted in its neighbours' Bader charges, and can be shared out unevenly among like atoms, so only their sum is reliable.", "In our tests on a few gas molecules, this PAW file for Hf, with its frozen core, made Hf 4f shifts from the HfO₂ molecule's line about 0.3 eV (19%) larger than all-electron ΔSCF's in PySCF."], "lines": [{"line": "Hf 4f", "atom": "Hf1", "which": "the Hf whose bonds the defect changes most, or one of several such, which is on or near a site of its own, 2.1 Å from the nearest part of the defect", "neighbours_in_r²SCAN": "6 O at 2.05 to 2.22 Å", "Bader_charge_in_r²SCAN_e": 2.39, "against": "the line of Hf in the perfect crystal", "shift_eV": {"r²SCAN": -0.49, "HSE06": -0.51, "PBEsol": -0.39}, "agreement_between_methods": "The three methods agree on the sign. They span 0.12 eV, or 26% of their mean size.", "parts_in_r²SCAN_eV": {"initial_state": -0.08, "screening": -0.41}, "alignment_and_images_included_in_r²SCAN_eV": -0.04, "reference_sites_in_r²SCAN": [{"neighbours": "7 O at 2.04 to 2.25 Å", "Bader_charge_e": 2.66}]}, {"line": "O 1s", "atom": "O5", "which": "of the O at and around the defect, the one with the largest initial-state shift, which is on or near a site of its own, 2.4 Å from the nearest part of the defect", "neighbours_in_r²SCAN": "2 Hf at 2.10 to 2.17 Å and 2 Zr at 2.17 to 2.33 Å", "Bader_charge_in_r²SCAN_e": -1.36, "against": "the line of O on the same kind of site in the perfect crystal", "shift_eV": {"r²SCAN": 0.1, "HSE06": 0.08, "PBEsol": 0.11}, "shift_from_the_mean_line_of_all_its_sites_eV": {"r²SCAN": 0.32, "HSE06": 0.33, "PBEsol": 0.34}, "agreement_between_methods": "The three methods don't settle the sign, as at least one is within 0.1 eV of zero. They span 0.03 eV.", "parts_in_r²SCAN_eV": {"initial_state": 0.19, "screening": -0.09}, "alignment_and_images_included_in_r²SCAN_eV": -0.04, "reference_sites_in_r²SCAN": [{"share": 0.25, "neighbours": "2 Hf at 2.12 to 2.24 Å and 2 Zr at 2.15 to 2.26 Å", "Bader_charge_e": -1.34, "shift_from_the_mean_eV": 0.21}, {"is_this_atom's": true, "share": 0.25, "neighbours": "2 Hf at 2.13 to 2.25 Å and 2 Zr at 2.13 to 2.26 Å", "Bader_charge_e": -1.34, "shift_from_the_mean_eV": 0.23}, {"share": 0.25, "neighbours": "2 Hf at 2.04 to 2.13 Å and 1 Zr at 2.17 Å", "Bader_charge_e": -1.32, "shift_from_the_mean_eV": -0.22}, {"share": 0.25, "neighbours": "2 Zr at 2.04 to 2.16 Å and 1 Hf at 2.13 Å", "Bader_charge_e": -1.32, "shift_from_the_mean_eV": -0.22}]}, {"line": "Zr 3d", "atom": "Zr2", "which": "the Zr whose bonds the defect changes most, or one of several such, which is on or near a site of its own, 2.1 Å from the nearest part of the defect", "neighbours_in_r²SCAN": "6 O at 2.05 to 2.24 Å", "Bader_charge_in_r²SCAN_e": 2.07, "against": "the line of Zr in the perfect crystal", "shift_eV": {"r²SCAN": -1.12, "HSE06": -1.25, "PBEsol": -0.96}, "agreement_between_methods": "The three methods agree on the sign. They span 0.29 eV, or 26% of their mean size.", "parts_in_r²SCAN_eV": {"initial_state": -0.52, "screening": -0.6}, "alignment_and_images_included_in_r²SCAN_eV": -0.04, "reference_sites_in_r²SCAN": [{"neighbours": "7 O at 2.04 to 2.26 Å", "Bader_charge_e": 2.67}]}], "structure_in_r²SCAN": {"shape": "A 4-fold site of O is empty. The empty site of O is of kind 1 of 4, which has 2 Hf at 2.12 to 2.24 Å and 2 Zr at 2.15 to 2.26 Å in the perfect crystal.", "largest_force_eV_per_Å": 0.03, "triplet_above_the_closed_shell_at_this_structure_and_k_point_eV": 1.31, "nearest_and_most_shifted_atoms": {"columns": "atom, x, y and z (Å from the defect's middle), Bader charge (e), and initial-state shift (eV; Hf 4f, O 1s and Zr 3d) from its own site in the perfect crystal, or for one of the defect's own atoms from its reference", "rows": ["Hf1 1.370 0.971 -1.258 +2.39 -0.08", "Zr2 1.070 -1.362 1.232 +2.07 -0.52", "Hf3 -1.237 -1.376 -1.250 +2.47 -0.24", "Zr4 -1.593 1.017 1.289 +2.51 -0.32", "O5 -0.196 0.022 -2.427 -1.36 +0.19", "O6 -0.188 -0.003 2.485 -1.36 +0.10", "O7 -0.723 -2.327 0.553 -1.34 +0.10", "O8 -2.568 -0.343 -0.001 -1.35 +0.06", "O9 2.618 -0.382 -0.009 -1.35 +0.09", "O10 1.871 1.949 0.562 -1.33 +0.05", "O11 -0.712 2.662 0.506 -1.33 +0.07", "O12 0.483 -2.404 -1.996 -1.32 +0.02", "O13 0.487 2.670 -1.989 -1.32 -0.03", "O14 2.433 -0.379 -2.520 -1.34 +0.01", "O15 2.444 -0.376 2.554 -1.34 -0.06", "O16 -2.156 2.019 -1.990 -1.32 +0.00", "O17 0.470 -2.386 3.110 -1.32 -0.10"]}, "primitive_cell_Å": ["0.0000 5.0511 0.0000", "-0.0077 0.0000 5.0781", "5.2654 0.0000 -0.0080"], "supercell_matrix": [[-2, 1, -1], [1, -2, -1], [-1, -2, 1]], "nearest_image_Å": 12.5}, "run_times": ["r²SCAN relaxation in VASP, with core levels and a triplet's single point (143 atoms): 915 s on 16 vCPUs (AMD EPYC).", "r²SCAN relaxation of the perfect cell in VASP, with core levels (144 atoms): 748 s on 16 vCPUs (AMD EPYC).", "r²SCAN single point in VASP, and its Bader charges in critic2, 2 runs (143 to 144 atoms): 243 to 327 s each on 16 vCPUs (AMD EPYC).", "r²SCAN single points without a core hole and with each, in VASP, from a semilocal warm-up, 4 runs (143 to 144 atoms): 438 to 1,125 s each on 16 vCPUs (AMD EPYC, Intel Xeon).", "HSE06 single point without a core hole, in VASP, from a semilocal warm-up, 2 runs (143 to 144 atoms): 1,276 to 1,415 s each on 16 vCPUs (AMD EPYC).", "HSE06 single point with a core hole, in VASP, from a semilocal warm-up, 9 runs (143 to 144 atoms): 953 to 1,562 s each on 16 vCPUs (AMD EPYC, Intel Xeon).", "PBEsol single points without a core hole and with each, in VASP, from a semilocal warm-up, 4 runs (143 to 144 atoms): 208 to 577 s each on 16 vCPUs (AMD EPYC, Intel Xeon).", "PBEsol single point without a core hole, in VASP, from a semilocal warm-up (144 atoms): 122 s on 16 vCPUs (AMD EPYC)."]}